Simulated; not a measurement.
{"material": "K(110) on Pb-ended PbTiO₃(100) (tetragonal perovskite structure)", "family": "metal films on ceramics with which they would react", "design": {"metal": "K(110)", "substrate": "PbTiO3(100):Pb"}, "interface": "K(110) on Pb-ended PbTiO₃(100) (tetragonal perovskite structure)", "metal_structure": "bcc", "model": "A clean film on a clean face, at 0 K. It is strained to a common cell with at least six of its atoms to a layer, and never to a smaller one or a multiple of that, even where the two lattices match, so it usually meets the face at many different sites. The work of adhesion is the work to part them, or twice the metal's surface energy if that is less. The contact angle follows from it by the Young–Dupré equation.", "method": "r²SCAN+rVV10 with PAW at 450 eV, in the DFT code. The learned potential PET-MAD searched for the face's reconstruction and the film's placing, and DFT relaxed the lowest that it found, with the ceramic's lower half held and the film's outer layers rigid. There is no dipole correction. Each material's crystal and surface energy, and an insulator's band edges, were calculated once beforehand, and aren't among this design's timed runs.", "check_against_measurements": {"summary": "This method failed its check. On 45 pairs that would react, changes in the work of adhesion were 1.3 J/m² from those of liquid drops, mostly read at second hand, where 0.45 was allowed and predicting none gives 0.94. Under half of the large changes had the right sign. The drops' works were divided by 0.78, for temperature. A real drop lies on the products of its reaction, while this film lies on the unreacted crystal. The angle was not scored, and the height and any barrier are unchecked.", "properties": {}}, "warnings": ["This face's ending names its highest atoms, or an ionic crystal's highest cation, which needn't make up its whole outer plane.", "A barrier below about 1 eV may be no barrier at all, since r²SCAN's Fermi level stops near its own conduction edge, which lies up to 0.8 eV below HSE06's.", "There is no Hubbard U, and no spin unless the metal is a magnet, so electrons that pass to the oxide's cations are poorly described.", "There is no spin–orbit coupling, which weakens the bonds of metallic bismuth, and lowers the conduction edge of a compound of lead or bismuth."], "caution": "Some of these results are doubtful; see the notes after them.", "work_of_adhesion_J_per_m2": 0.26, "work_to_part_J_per_m2": 0.5, "work_to_part_before_sides_relax_J_per_m2": 0.66, "work_to_part_by_PET_MAD_J_per_m2": 0.37, "given_back_as_sides_relax_J_per_m2": {"film": 0.03, "ceramic": 0.12}, "contact_angle_degrees": 0, "metal_surface_energy_J_per_m2": 0.13, "ceramic_surface_energy_mean_of_both_faces_J_per_m2": 1.07, "first_layer_above_highest_ceramic_atom_angstrom": 2.48, "first_layer_to_nearest_ceramic_atom": {"K–Ti": {"least_angstrom": 4.39, "mean_angstrom": 4.43, "film_atoms": 6, "film_atoms_near_the_least": 6, "near_means_within_angstrom": 0.35}, "K–O": {"least_angstrom": 2.6, "mean_angstrom": 2.63, "film_atoms": 6, "film_atoms_near_the_least": 6, "near_means_within_angstrom": 0.35}, "K–Pb": {"least_angstrom": 3.56, "mean_angstrom": 3.68, "film_atoms": 6, "film_atoms_near_the_least": 6, "near_means_within_angstrom": 0.35}}, "in_the_top_angstrom_of_a_cell_of_the_bare_face": "1 Pb and 1 O", "area_angstrom2": 114.3, "film_principal_strains": [0.0049, -0.046], "angle_as_laid_between_film_shortest_in_plane_bond_and_face_shortest_repeat_degrees": 0.0, "k_mesh": [3, 2, 1], "electron_barrier_with_HSE06_edges_eV": 0.37, "ceramic_HSE06_gap_on_its_mesh_eV": 2.93, "barrier_range_over_the_middle_atoms_eV": 0.2, "barrier_definition": "The bulk's HSE06 conduction edge, lined up on the electrostatic potential at the slab's middle atoms, less the slab's r²SCAN+rVV10 Fermi level. The range is the span of those atoms' line-ups. That span is between single sites of a thin, relaxed slab, and isn't the mean's error. In 173 test designs the innermost atoms alone moved the mean by at most about 0.25 eV.", "bulk_HSE06_and_r2SCAN_edges_seconds_on_16_CPUs": 9, "crystals": ["PbTiO₃ is indexed in P4mm, with a = 3.874 Å, c = 4.215 Å, as DFT relaxed it. It started from the Crystallography Open Database's entry 2107521, which PET-MAD relaxed first."], "structure_relaxed_by_PET_MAD": {"cell_angstrom": [[-7.749, 4.215, 0.0], [-3.874, -12.645, 0.0], [0.0, 0.0, 34.677]], "elements": ["Ti", "Ti", "Ti", "Ti", "Ti", "Ti", "Ti", "O", "O", "O", "O", "O", "O", "O", "O", "O", "O", "O", "O", "O", "O", "Pb", "Pb", "Pb", "Pb", "Pb", "Pb", "Pb", "O", "O", "O", "O", "O", "O", "O", "Ti", "Ti", "Ti", "Ti", "Ti", "Ti", "Ti", "O", "O", "O", "O", "O", "O", "O", "O", "O", "O", "O", "O", "O", "O", "Pb", "Pb", "Pb", "Pb", "Pb", "Pb", "Pb", "O", "O", "O", "O", "O", "O", "O", "Ti", "Ti", "Ti", "Ti", "Ti", "Ti", "Ti", "O", "O", "O", "O", "O", "O", "O", "O", "O", "O", "O", "O", "O", "O", "Pb", "Pb", "Pb", "Pb", "Pb", "Pb", "Pb", "O", "O", "O", "O", "O", "O", "O", "K", "K", "K", "K", "K", "K", "K", "K", "K", "K", "K", "K", "K", "K", "K", "K", "K", "K", "K", "K", "K", "K", "K", "K"], "positions_angstrom": [[-5.812, -6.488, 5.698], [-5.812, -2.273, 5.698], [-5.812, 1.942, 5.698], [-9.686, -2.273, 5.698], [-1.937, -2.273, 5.698], [-5.812, -10.703, 5.698], [-9.686, -6.488, 5.698], [-5.812, -4.737, 5.649], [-5.812, -0.522, 5.649], [-9.686, -8.952, 5.649], [-1.938, -4.737, 5.649], [-1.938, -0.522, 5.649], [-5.812, -8.952, 5.649], [-9.686, -4.737, 5.649], [-7.749, -6.808, 5.5], [-7.749, -2.593, 5.5], [-7.749, 1.622, 5.5], [-3.875, -6.808, 5.5], [-3.875, -2.593, 5.5], [-3.875, 1.622, 5.5], [-3.875, -11.023, 5.5], [-7.749, -8.487, 7.38], [-7.749, -4.272, 7.38], [-7.749, -0.057, 7.38], [-3.874, -8.487, 7.38], [-3.874, -4.272, 7.38], [-3.874, -0.057, 7.38], [-7.749, 4.158, 7.38], [-5.812, -6.796, 7.504], [-5.812, -2.581, 7.504], [-5.812, 1.634, 7.504], [-9.686, -2.581, 7.504], [-1.938, -2.581, 7.504], [-5.812, -11.01, 7.504], [-9.686, -6.796, 7.504], [-5.812, -6.464, 9.474], [-5.812, -2.249, 9.474], [-5.812, 1.966, 9.474], [-9.686, -2.249, 9.474], [-1.937, -2.249, 9.474], [-5.812, -10.678, 9.474], [-9.686, -6.464, 9.474], [-5.812, -4.7, 9.474], [-5.812, -0.485, 9.474], [-9.686, -8.915, 9.474], [-1.937, -4.7, 9.474], [-1.937, -0.485, 9.474], [-5.812, -8.915, 9.474], [-9.686, -4.7, 9.474], [-7.749, -6.824, 9.474], [-7.749, -2.609, 9.474], [-7.749, 1.606, 9.474], [-3.874, -6.824, 9.474], [-3.874, -2.609, 9.474], [-3.874, 1.606, 9.474], [-3.874, -11.039, 9.474], [-7.755, -8.401, 11.29], [-7.742, -4.206, 11.281], [-7.75, 0.01, 11.271], [-3.88, -8.412, 11.285], [-3.865, -4.208, 11.275], [-3.88, 0.019, 11.275], [-3.873, -12.618, 11.283], [-5.812, -6.833, 11.426], [-5.81, -2.633, 11.424], [-5.808, 1.588, 11.417], [-9.68, -2.633, 11.425], [-1.937, -2.636, 11.413], [-5.818, -11.048, 11.422], [-9.692, -6.831, 11.424], [-5.821, -6.497, 13.395], [-5.786, -2.31, 13.392], [-5.823, 1.963, 13.374], [-9.676, -2.327, 13.392], [-1.924, -2.275, 13.382], [-5.828, -10.673, 13.37], [-9.696, -6.462, 13.388], [-5.805, -4.723, 13.438], [-5.79, -0.531, 13.441], [-9.699, -8.918, 13.42], [-1.93, -4.761, 13.428], [-1.924, -0.5, 13.44], [-5.825, -8.911, 13.41], [-9.693, -4.695, 13.42], [-7.758, -6.877, 13.41], [-7.728, -2.684, 13.434], [-7.743, 1.518, 13.362], [-3.874, -6.891, 13.426], [-3.855, -2.698, 13.39], [-3.887, 1.549, 13.39], [-3.889, -11.079, 13.399], [-7.803, -8.312, 15.186], [-7.677, -4.097, 15.216], [-7.736, 0.041, 15.084], [-3.878, -8.313, 15.198], [-3.784, -4.168, 15.126], [-3.917, 0.098, 15.122], [-3.954, -12.514, 15.146], [-5.824, -6.916, 15.293], [-5.761, -2.713, 15.298], [-5.841, 1.522, 15.264], [-9.672, -2.707, 15.307], [-1.91, -2.736, 15.236], [-5.839, -11.102, 15.269], [-9.702, -6.889, 15.276], [-9.342, -1.752, 17.838], [-12.703, 2.171, 17.868], [-9.792, -6.105, 17.808], [-13.486, -2.09, 17.902], [-10.579, -10.462, 17.782], [-13.949, -6.434, 17.862], [-10.924, -0.209, 21.718], [-6.335, -0.054, 21.728], [-11.937, -4.473, 21.618], [-7.532, -4.214, 21.557], [-13.341, -8.79, 21.52], [-8.636, -8.534, 21.527], [-9.102, -2.205, 25.428], [-12.331, 2.01, 25.428], [-10.394, -6.42, 25.428], [-13.622, -2.205, 25.428], [-11.685, -10.635, 25.428], [-14.914, -6.42, 25.428], [-10.716, -0.098, 29.177], [-6.196, -0.098, 29.177], [-12.008, -4.313, 29.177], [-7.488, -4.313, 29.177], [-13.299, -8.528, 29.177], [-8.779, -8.528, 29.177]]}, "structure_relaxed_by_DFT": {"cell_angstrom": [[-7.749, 4.215, 0.0], [-3.874, -12.645, 0.0], [0.0, 0.0, 34.677]], "elements": ["Ti", "Ti", "Ti", "Ti", "Ti", "Ti", "Ti", "O", "O", "O", "O", "O", "O", "O", "O", "O", "O", "O", "O", "O", "O", "Pb", "Pb", "Pb", "Pb", "Pb", "Pb", "Pb", "O", "O", "O", "O", "O", "O", "O", "Ti", "Ti", "Ti", "Ti", "Ti", "Ti", "Ti", "O", "O", "O", "O", "O", "O", "O", "O", "O", "O", "O", "O", "O", "O", "Pb", "Pb", "Pb", "Pb", "Pb", "Pb", "Pb", "O", "O", "O", "O", "O", "O", "O", "Ti", "Ti", "Ti", "Ti", "Ti", "Ti", "Ti", "O", "O", "O", "O", "O", "O", "O", "O", "O", "O", "O", "O", "O", "O", "Pb", "Pb", "Pb", "Pb", "Pb", "Pb", "Pb", "O", "O", "O", "O", "O", "O", "O", "K", "K", "K", "K", "K", "K", "K", "K", "K", "K", "K", "K", "K", "K", "K", "K", "K", "K", "K", "K", "K", "K", "K", "K"], "positions_angstrom": [[-5.812, -6.488, 5.698], [-5.812, -2.273, 5.698], [-5.812, 1.942, 5.698], [-9.686, -2.273, 5.698], [-1.937, -2.273, 5.698], [-5.812, -10.703, 5.698], [-9.686, -6.488, 5.698], [-5.812, -4.737, 5.649], [-5.812, -0.522, 5.649], [-9.686, -8.952, 5.649], [-1.938, -4.737, 5.649], [-1.938, -0.522, 5.649], [-5.812, -8.952, 5.649], [-9.686, -4.737, 5.649], [-7.749, -6.808, 5.5], [-7.749, -2.593, 5.5], [-7.749, 1.622, 5.5], [-3.875, -6.808, 5.5], [-3.875, -2.593, 5.5], [-3.875, 1.622, 5.5], [-3.875, -11.023, 5.5], [-7.749, -8.487, 7.38], [-7.749, -4.272, 7.38], [-7.749, -0.057, 7.38], [-3.874, -8.487, 7.38], [-3.874, -4.272, 7.38], [-3.874, -0.057, 7.38], [-7.749, 4.158, 7.38], [-5.812, -6.796, 7.504], [-5.812, -2.581, 7.504], [-5.812, 1.634, 7.504], [-9.686, -2.581, 7.504], [-1.938, -2.581, 7.504], [-5.812, -11.01, 7.504], [-9.686, -6.796, 7.504], [-5.812, -6.464, 9.474], [-5.812, -2.249, 9.474], [-5.812, 1.966, 9.474], [-9.686, -2.249, 9.474], [-1.937, -2.249, 9.474], [-5.812, -10.678, 9.474], [-9.686, -6.464, 9.474], [-5.812, -4.7, 9.474], [-5.812, -0.485, 9.474], [-9.686, -8.915, 9.474], [-1.937, -4.7, 9.474], [-1.937, -0.485, 9.474], [-5.812, -8.915, 9.474], [-9.686, -4.7, 9.474], [-7.749, -6.824, 9.474], [-7.749, -2.609, 9.474], [-7.749, 1.606, 9.474], [-3.874, -6.824, 9.474], [-3.874, -2.609, 9.474], [-3.874, 1.606, 9.474], [-3.874, -11.039, 9.474], [-7.755, -8.396, 11.318], [-7.741, -4.202, 11.307], [-7.751, 0.014, 11.295], [-3.878, -8.409, 11.31], [-3.866, -4.205, 11.298], [-3.881, 0.025, 11.304], [-3.873, -12.612, 11.313], [-5.814, -6.822, 11.418], [-5.81, -2.621, 11.416], [-5.806, 1.599, 11.412], [-9.68, -2.624, 11.416], [-1.935, -2.624, 11.407], [-5.818, -11.037, 11.417], [-9.694, -6.822, 11.417], [-5.82, -6.487, 13.379], [-5.791, -2.296, 13.374], [-5.824, 1.976, 13.363], [-9.678, -2.32, 13.374], [-1.928, -2.26, 13.366], [-5.828, -10.658, 13.358], [-9.695, -6.451, 13.374], [-5.804, -4.7, 13.411], [-5.797, -0.506, 13.418], [-9.699, -8.895, 13.399], [-1.934, -4.741, 13.397], [-1.926, -0.474, 13.42], [-5.825, -8.886, 13.385], [-9.698, -4.672, 13.387], [-7.761, -6.841, 13.375], [-7.731, -2.652, 13.395], [-7.744, 1.552, 13.33], [-3.877, -6.855, 13.39], [-3.858, -2.663, 13.351], [-3.887, 1.58, 13.366], [-3.891, -11.05, 13.373], [-7.81, -8.308, 15.161], [-7.673, -4.102, 15.185], [-7.742, 0.043, 15.057], [-3.883, -8.315, 15.17], [-3.781, -4.171, 15.086], [-3.916, 0.112, 15.11], [-3.965, -12.506, 15.131], [-5.825, -6.887, 15.272], [-5.764, -2.686, 15.273], [-5.844, 1.553, 15.25], [-9.675, -2.681, 15.281], [-1.912, -2.712, 15.212], [-5.837, -11.068, 15.258], [-9.699, -6.855, 15.259], [-9.399, -1.826, 17.748], [-12.785, 2.126, 17.75], [-9.813, -6.13, 17.753], [-13.52, -2.084, 17.813], [-10.541, -10.478, 17.707], [-13.96, -6.366, 17.796], [-10.853, -0.194, 21.634], [-6.231, -0.07, 21.669], [-11.968, -4.454, 21.603], [-7.532, -4.223, 21.555], [-13.276, -8.761, 21.459], [-8.665, -8.528, 21.534], [-9.102, -2.21, 25.412], [-12.331, 2.006, 25.412], [-10.394, -6.424, 25.412], [-13.623, -2.21, 25.412], [-11.685, -10.64, 25.412], [-14.914, -6.424, 25.412], [-10.717, -0.102, 29.16], [-6.197, -0.102, 29.16], [-12.008, -4.317, 29.16], [-7.488, -4.317, 29.16], [-13.3, -8.532, 29.16], [-8.78, -8.532, 29.16]]}, "work_of_adhesion_is_capped": "The calculated work to part is larger than the metal's own work of cohesion, so the work of adhesion is the latter. The work to part is the interface's, and a margin of under about 0.1 J/m² doesn't settle which would break first.", "notes_on_the_results": {"warnings": ["The first layer's atoms have moved sideways against one another by 0.6 Å in rms, so that layer has turned or rearranged under the rest of the film, and the results are for that structure. In PET-MAD this placing takes 0.37 J/m² to part, against a median of 0.37 for all 16.", "By PET-MAD's energies of known phases, these two would react, by 0.49 eV an atom. This is their contact before any new phase has grown."]}, "run_times": ["search of a film's placings with PET-MAD (129 atoms): 126 s on 16 vCPUs (AMD EPYC).", "r²SCAN+rVV10 relaxation of a slab, 5 runs (24 to 129 atoms): 18 to 452 s each on 16 vCPUs (Intel Xeon).", "r²SCAN+rVV10 levels of a slab (129 atoms): 124 s on 16 vCPUs (Intel Xeon)."]}